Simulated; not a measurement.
{"formula": "Na5CuAs2", "space_group": "P6_3/mmc", "property": "Bader charges", "method": {"name": "r²SCAN, with Bader's analysis of the density", "program": "our DFT code", "known_error": "In our tests on over 100 crystals, our DFT code's and VASP's mean charges of an element differed by 0.01 e in the median, and by about 0.3 e at most, in perchlorates, where our DFT code's match a calculation with all the electrons."}, "notes": ["A Bader charge is not an oxidation state: in a salt it's usually smaller, and in an alloy it also counts how the atoms share the space.", "Our own script averages the atoms' charges, and gives any maximum of the density on a bond between two like atoms of a non-metal or metalloid to those atoms."], "values": {"mean_charges_e": {"Na": 0.79, "Cu": -0.4, "As": -1.79}, "mean_basin_volumes_Å3": {"Na": 11.2, "Cu": 28.6, "As": 52.9}}, "structure": {"cell": {"a": 5.051, "c": 17.265}, "sites": [["Na", "2c", "1/3", "2/3", 0.25], ["Na", "4e", 0, 0, 0.1413], ["Na", "4f", "1/3", "2/3", 0.0518], ["Cu", "2d", "1/3", "2/3", 0.75], ["As", "4f", "1/3", "2/3", 0.6186]], "relaxed_in": "r²SCAN", "starting_structure": "a calculated one, made by putting other elements into a structure from the Materials Project or the Crystallography Open Database and relaxing it with the learned potential PET-OMat"}, "ground_state": {"method": "r²SCAN", "program": "our DFT code", "energy_above_hull_meV_per_atom": 19, "magnetic_order": "none"}, "notes_on_the_results": {"notes": ["The remaining notes are on the crystal's structure and ground state.", "At its size, the gap in r²SCAN is typically 20 to 40% too narrow, by our tests, and can be under half the real one."]}, "run_times": {"this_property": ["Our DFT code, r²SCAN single point with Bader charges (16 atoms, 192 k-points): 46 s on 4 vCPUs (Intel Xeon)."]}}